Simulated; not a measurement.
{"formula": "DySI", "space_group": "Pmmn", "property": "large polarons", "method": {"name": "r²SCAN+rVV10, by Fröhlich's model and Feynman's solution of it, from the band masses, the Born charges and the vibrations at Γ, with the response to a field in r²SCAN", "program": "our DFT code", "known_error": "In our tests on six simple semiconductors and halides, the electrons' coupling lay within 20% of the value that follows from measurements in five (listed by Devreese, arXiv:cond-mat/0004497) and was half of it in CuCl (whose measured phonon we took from memory), and holes, edges of d or f bands and compounds of Pb, Bi or Po weren't tested; none of those tests used our PAW files with 4f in the core."}, "notes": ["Spin–orbit coupling is left out. Where an edge is made of the levels of I, other than s levels, it can change that carrier's mass severalfold, and the other values change with the mass.", "With 4f held in the core, the band edges are those of the other electrons, and the real crystal may have a 4f level between them.", "Masses are in electron masses, at the polar phonons' energy from each band edge, and α is the Fröhlich coupling. The model leaves out short-range forces, which can trap a carrier whatever its α.", "Here k is in the reciprocal vectors of the cell that is given.", "The remaining notes are on the crystal's structure and ground state.", "Dy is calculated as trivalent, with its 4f electrons held in the core, so their moment and levels are left out. Its PAW file is pslibrary's, regenerated with an added f projector that was set by agreement with VASP.", "The gap in r²SCAN+rVV10 is usually too narrow, but the 4f levels that are left out, above all Pr's and Tb's, can really lie inside a wide gap, and make the real one narrower still.", "With spin–orbit coupling a gap in r²SCAN+rVV10 is usually too narrow, so it needn't be nearer the real one than the gap without.", "The ground state's values with spin–orbit coupling are our DFT code's without it, plus the changes that VASP finds in r²SCAN, since our DFT code can't add it with our PAW files that hold 4f electrons in the core."], "caution": "The crystal's structure or ground state is in some doubt; see the notes after the results.", "structure": {"origin_choice": 2, "cell": {"a": 4.158, "b": 5.33, "c": 9.15}, "sites": [["Dy", "2a", 0.25, 0.25, 0.1219], ["S", "2b", 0.25, 0.75, 0.0717], ["I", "2b", 0.25, 0.75, 0.6379]], "relaxed_in": "r²SCAN+rVV10", "starting_structure": "a calculated one from the Materials Project"}, "values": {"electron_frohlich_coupling": 2.12, "electron_polaron_binding_meV": 58, "electron_polaron_mass_m_e": 1.1, "hole_frohlich_coupling": null, "hole_polaron_binding_meV": null, "hole_polaron_mass_m_e": null, "mean_longitudinal_polar_phonon_meV": 27}, "ground_state": {"method": "r²SCAN+rVV10", "program": "our DFT code", "energy_above_hull_meV_per_atom": 0, "magnetic_order_without_4f_moments": "none"}, "notes_on_the_results": {"notes": ["ε∞ is 4.60 and ε₀ is 9.15, and 1/ε∞ − 1/ε₀, as a mean over directions, is 0.104. The longitudinal polar modes that screen most lie between 13 and 40 meV. One mean stands for them only roughly.", "Electrons, at Γ: the conductivity mass is 0.66, and α uses ⟨√m⟩² = 0.75. Summed over the polar modes, α is 2.12, and with a mean phonon of 27 meV the length √(ħ/2mω) is 13.8 Å. The polaron is bound by 58.3 meV, and its mass is 1.1. With the band's anisotropy, the coupling is taken to add to the polaron's mass as α = 2.52 would in a round band. By direction and band, the masses run from about 0.34 to 1.4 or more, so one mass stands for them only roughly. Another valley at a point near k = (0.25, 0.02, 0.49), 0.06 eV further from the gap, is left out.", "Holes, at a point near k = (0.02, 0.36, 0.5): the conductivity mass is 1.0, and α uses ⟨√m⟩² = 1.0. Summed over the polar modes, α is 2.54, and with a mean phonon of 27 meV the length √(ħ/2mω) is 11.7 Å. The polaron is bound by 70.3 meV, and its mass is 1.7. None of these numbers for the holes counts as a value, since in r²SCAN+rVV10 another valley at Γ, or a flat stretch of the band, lies within 0.05 eV of their edge, and the model leaves that out.", "The remaining notes are on the crystal's structure and ground state.", "The ground state's band edges weren't searched for again with spin–orbit coupling, so its gap with that may be too wide."]}, "run_times": {"this_property": ["Our DFT code, r²SCAN+rVV10 finite-difference Γ-point phonons with their ground state (6 atoms, 105 k-points): 1.8 min on 16 vCPUs (AMD EPYC).", "Our DFT code, r²SCAN DFPT permittivity and Born charges with their ground state (6 atoms, 105 k-points, 192-point k-mesh for the field's response in a reduced basis, 480-point k-mesh for the sum of the electric susceptibility): 70 s on 16 vCPUs (AMD EPYC).", "Our DFT code, r²SCAN+rVV10 single point with band energies, 6 runs (6 atoms, 48 k-points): from 6 s (bands at 4 k-points) to 10 s (bands at 56 k-points) on 4 vCPUs (AMD EPYC), summing to 45 s.", "Our DFT code, r²SCAN+rVV10 single point with band energies (6 atoms, 48 k-points, bands at 197 k-points): 9 s on 16 vCPUs (AMD EPYC).", "Together these used 53 vCPU-minutes."]}}